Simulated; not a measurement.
{"formula": "Co6NiAs4", "space_group": "P-6m2", "property": "magnetic ground state among collinear orders", "method": {"name": "r²SCAN", "program": "dft", "known_error": "On metals of V to Ni other than oxides and halides in our tests, it told rightly whether a magnet has a net moment or is an antiferromagnet in 82 of 96, made strong magnets' net moments 14% too large on average, and gave moments to 13 of 22 that have no magnetic order. Its competing phases and elements may have used any of our builds. Put on one zero, their energies agreed within 0.13 meV per atom in nine of ten, but about one magnetic run in fifty ended in another state."}, "notes": ["The moments are spins alone, and a site's is that within a sphere whose radius is about 0.4 of its atom's shortest bond.", "A label such as Co1 counts that element's sites, in the structure's order.", "Moments that are too large can reverse the polarisation's sign, as they do in iron.", "r²SCAN puts the magnetic metals Cr, Fe and Co too low in energy beside many of their compounds, so one that has been made can seem unstable, most of all where that element is among its competing phases.", "In our tests r²SCAN made most magnetic metals' net moments too large, a few by over half. A weak moment can be several times too large, and even a large one may not be real."], "caution": "Some of these results are doubtful; see the notes after them.", "structure": {"cell": {"a": 6.823, "c": 3.361}, "sites": [["Co", "3j", 0.538, 0.462, 0], ["Co", "3k", 0.1992, 0.8008, 0.5], ["Ni", "1a", 0, 0, 0], ["As", "1c", "1/3", "2/3", 0], ["As", "3k", 0.8254, 0.1746, 0.5]], "relaxed_in": "r²SCAN", "starting_structure": "a calculated one from the Alexandria database"}, "values": {"magnetic_order": "ferrimagnetic", "kind_of_order_is_decided_in_this_method": true, "net_moment_μB_per_formula_unit": 2.33, "magnetisation_T": 0.2, "site_moments_μB": {"Co1": 0.93, "Co2": 0.18, "Ni": -0.57, "As2": -0.04}, "spin_polarisation_at_fermi_level_percent": -29, "list_of_orders": [{"order": "the ground state's order (spins opposed in none of the Co1–Co1 pairs at 3.36 Å, none of the Ni–Ni pairs at 3.36 Å and all of the Co1–Ni pairs at 3.44 Å)", "energy_meV_per_magnetic_atom": 0}, {"order": "spins opposed in all of the Co1–Co1 pairs at 3.36 Å (no moment on Ni)", "energy_meV_per_magnetic_atom": 12.0}, {"order": "spins opposed in none of the Co1–Co1 pairs at 3.36 Å, none of the Ni–Ni pairs at 3.36 Å and 2/3 of the Co1–Ni pairs at 3.44 Å (0.2 μB on Ni)", "energy_meV_per_magnetic_atom": 14.5}]}, "ground_state": {"method": "r²SCAN", "program": "dft", "energy_above_hull_meV_per_atom": 130}, "notes_on_the_results": {"notes": ["By their coarse meshes of k-points, the list's energies can be several meV off.", "The polarisation is averaged over about 0.1 eV, and is negative since it favours the minority spin.", "Spins are parallel out to 3.36 Å, and opposed in all of the Co1–Ni pairs at 3.44 Å and in none of the Co1–Co1 pairs at 4.19 Å. That leaves out the Co atoms with smaller moments.", "This is the lowest state found from 11 collinear starts. The list's distances and energies, per magnetic atom, are from rougher runs with fewer k-points, on the structure relaxed from parallel spins. Some spins of a parallel start turned over by themselves, so there is no relaxed parallel state to compare with. The list leaves out further states, from +18.7 up. The atoms that count as magnetic here are half of the Co and all of the Ni."]}}